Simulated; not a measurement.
{"formula": "RbPb2Br5", "space_group": "I4/mcm", "property": "relaxed structure and ground state", "method": {"name": "PBEsol", "program": "VASP 6.6.1", "in_general": "The crystal is relaxed with density functional theory in VASP, a plane-wave PAW code, using PBEsol, a GGA functional, with spin. DFT starts from a learned potential's guess (PET-MAD or PET-OMat) where that lies near the starting structure, and from the starting structure too where the guess goes far. A few collinear magnetic orders are tried wherever a moment survives, and the relaxation keeps the starting symmetry unless such an order lowers it. All this is at 0 K, for perfectly ordered crystals, without zero-point energy, spin–orbit coupling, a Hubbard U or long-range dispersion forces. VASP gives the energies, forces and stresses, and our own optimiser moves the atoms and the cell, with the stress corrected for the finite cutoff.", "caveats": ["Spin–orbit coupling, which is left out, may narrow this gap. In our tests on 186 insulators with lead, pooled over methods from PBE and r²SCAN to hybrids and G₀W₀, it took 0.3 eV off the gap in the median, and up to 1.4."]}, "structure": {"cell": {"a": 8.342, "c": 14.637}, "sites": [["Rb", "4a", 0, 0, 0.25], ["Pb", "8h", 0.1622, 0.6622, 0], ["Br", "4c", 0, 0, 0], ["Br", "16l", 0.1535, 0.6535, 0.3664]], "relaxed_in": "PBEsol", "starting_structure": "a measured one from the Crystallography Open Database", "before_relaxation": {"space_group": "I4/mcm", "cell": {"a": 8.41, "c": 14.5}, "sites": [["Rb", "4a", 0, 0, 0.25], ["Pb", "8h", 0.158, 0.658, 0], ["Br", "4c", 0, 0, 0], ["Br", "16l", 0.163, 0.663, 0.365]]}}, "values": {"volume_Å3_per_atom": 31.83, "density_g_per_cm3": 5.86, "formation_energy_eV_per_atom": -1.13, "band_gap_eV": 2.95, "least_direct_gap_eV": 3.14, "magnetic_order": "none"}, "measured": ["Measured at an unlisted temperature: a = 8.410 Å and c = 14.500 Å (Journal of the Chemical Society, page 119, 1937; COD 1010211). Cells that old were often given in kX units, and so may be 0.2% too short. The relaxed volume is 0.7% smaller. In the measured cell, the relaxed fractional coordinates put every atom within 0.12 Å of its measured place."], "notes_on_the_results": {"notes": ["Relaxed RbPb₂Br₅: space group I4/mcm, 16 atoms in the primitive cell, 31.83 Å³ per atom, 5.86 g/cm³", "Neighbours: Rb has 10 Br (8 at 3.59 and 2 at 3.66 Å). Pb has 8 Br (2 at 2.92, 2 at 3.13 and 4 at 3.28 Å). Br1 has 4 Pb at 3.13 Å and 2 Rb at 3.66 Å. Br2 has 3 Pb (1 at 2.92 and 2 at 3.28 Å) and 2 Rb at 3.59 Å. The shortest Pb–Pb distance is 3.83 Å.", "Formation energy: −1.130 eV per atom, from bcc Rb (space group Im-3m), fcc Pb (space group Fm-3m) and solid Br₂ (space group Cmce).", "Magnetism: no moments survive from a start with parallel spins.", "Band gap (PBEsol): 2.95 eV, indirect, from a point near k = (0.55, 0, 0.04) to the zone-boundary point k = (0, 0, 1). The least direct gap is 3.14 eV, at the zone-boundary point k = (0, 0, 1). Spin–orbit coupling, which is left out, may narrow this gap. In our tests on 186 insulators with lead, pooled over methods from PBE and r²SCAN to hybrids and G₀W₀, it took 0.3 eV off the gap in the median, and up to 1.4. Here k is in the reciprocal axes of the conventional cell."]}, "run_times": {"this_calculation": ["VASP, PBEsol single point, 2 runs (16 atoms): 45 s (16 k-points, spin-polarised, light settings) and 56 s (36 k-points) on 32 vCPUs (Intel Xeon).", "The learned potential PET-OMat, finite-difference Hessian to precondition DFT's relaxation (16 atoms): 9 s on 4 vCPUs (Intel Xeon).", "VASP, PBEsol relaxation (16 atoms, 16 k-points, 4 steps): 2.2 min on 32 vCPUs (AMD EPYC).", "VASP, PBEsol single point with band energies (16 atoms, 16 k-points, bands at 95 k-points): 4.1 min on 32 vCPUs (Intel Xeon).", "Together these used 4.3 vCPU-hours."]}}